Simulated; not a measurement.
{"formula": "Sc5HfCu6", "space_group": "Cmmm", "property": "optical response and colour of a metal", "method": {"name": "r²SCAN", "program": "dft", "known_error": "In our tests on 21 metals, its reflectance near 633 nm missed the measured one by 4 percentage points in the median, but by 19 to 28 in copper, TiN and AuAl₂, and in an earlier test by 38 in VN."}, "notes": ["The spectrum is that of independent particles, without local fields or spin–orbit coupling. The free electrons' damping isn't calculated, but taken as 0.1 eV. The transitions between bands are smeared by 0.1 eV, and their lifetimes, which would smooth peaks and dips, are left out.", "A reflectance is a flat surface's at normal incidence, and the colour is that of its mirror reflection in daylight. They and ε are means over polarisations. The film is free-standing and has that mean ε, and the sunlight is AM1.5G. The sphere is far smaller than the wavelength, and a value for a range is a mean over photon energy. The dip is the lowest clear local minimum from 390 to 750 nm, and its place is only rough.", "r²SCAN puts the filled d bands of Cu too high, so any transitions from them begin too low, in a true metal by some tenths of an eV.", "The lowest plasmon is taken as the first energy at which ε₁ rises through zero with an ε₂ under 2, or under 5 if that zero is sharp. The strongest peak of energy loss can lie far higher. Over 8 eV ε₁ often grazes zero, so the plasmon can be many eV wide, and another zero could have counted. Its energy hasn't been tested against measurement."], "structure": {"cell": {"a": 4.571, "b": 13.713, "c": 6.486}, "sites": [["Sc", "2a", 0, 0, 0], ["Sc", "4i", 0, 0.3328, 0], ["Sc", "4j", 0, 0.3314, 0.5], ["Hf", "2d", 0, 0, 0.5], ["Cu", "4l", 0, 0.5, 0.2666], ["Cu", "8n", 0, 0.1629, 0.2544]], "relaxed_in": "r²SCAN", "starting_structure": "a calculated one from the Alexandria database"}, "values": {"unscreened_plasma_energy_of_free_electrons_eV": 4.27, "least_unscreened_plasma_energy_over_polarisations_eV": 3.8, "polarisation_of_plasmon_and_onset": "along a", "lowest_plasmon_eV": 13.2, "interband_onset_eV": null, "reflectance_percent": {"450 nm": 31, "550 nm": 39, "633 nm": 46, "650 nm": 48}, "permittivity_at_633_nm": {"ε1": -2.3, "ε2": 8.1}, "dip_in_reflectance": {"wavelength_nm": 460, "reflectance_percent": 30}, "interband_ε2": {"0.5 eV": 86, "0.75 eV": 45, "1 eV": 17, "1.25 eV": 10, "1.5 eV": 8.5, "2 eV": 7.8, "3 eV": 8.3, "5 eV": 7.1}, "plasmonic_quality_−ε1/ε2_at_633_nm": 0.28, "colour_CIELAB": {"L*": 69, "a*": 4, "b*": 10, "C*": 11}, "sunlight_absorbed_by_an_opaque_piece_percent": 42, "daylight_through_a_10_nm_film_percent": 49, "width_of_hyperbolic_range_eV": 0.0, "absorption_of_a_small_sphere_in_water_um2_per_um3": {"400 to 700 nm": 25, "700 to 1350 nm": 8.9}, "mean_interband_ε2_from_800_to_2500_nm": 29}, "ground_state": {"method": "r²SCAN", "program": "dft", "energy_above_hull_meV_per_atom": 13, "magnetic_order": "none"}, "notes_on_the_results": {"notes": ["The free electrons' plasma energy is 4.27 eV (4.5 along a, 4.5 along b and 3.8 along c). The plasmon is given for light polarised along a, where the crystal conducts best. That polarisation's ε₁ first rises through zero at 2.33 eV, but with an ε₂ of 7.4 that is too damped to count as a plasmon. The lowest zero that is sharp, or has little loss, is the plasmon at 13.20 eV.", "Up to 8 eV, the mean ε₂ of the transitions between bands has local peaks of 11 at 3.8 eV and 11 at 5.5 eV. For light polarised along a, the ε₂ of the transitions between bands is already over 1 at 0.3 eV, the lowest energy that is looked at, so no onset is given. A clear window, in which it stays under 1 just above the plasmon, is looked for only where the plasmon lies under 5 eV.", "Between 0.5 and 5 eV, a small sphere of it in water absorbs with its most prominent peak at 4.81 eV, where its cross-section for each volume is 52 μm² per μm³ and ε is 0.55 + 7.3i for the polarisation that absorbs most. The sphere's plasmon needs ε₁ near −3.5 and a small ε₂."]}, "run_times": {"this_property": ["r²SCAN single point with independent-particle optics (12 atoms, 320 k-points, 80-point k-mesh for the optics, 191 bands, k·p interpolation between the k-points): 2.5 min on 4 vCPUs (AMD EPYC)."]}}